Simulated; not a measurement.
{"series": "Core levels after a step on hydroxylated monoclinic HfO₂(-111), with 2.3 terminal OH and 2.3 bridging OH per nm²: SiL₄ binds at O–H and loses L as HL", "what_changes": "the ligand L", "about": "These values are gathered from the members' own records, and the series may have further members that aren't given here. A pair of members is compared in the methods that have both. The methods disagree on it if two put it in opposite orders, each by more than any stated margin, and it's otherwise too close to tell if one is within that margin. Signs are counted likewise. A percentage is null where the mean size is within the margin. Agreement between methods doesn't show that they're right.", "quantities": [{"quantity": "Si 2p3/2 binding energy from the clean face's vacuum level, in eV", "methods_and_checks": ["Plane-wave PAW DFT in VASP 6.6.1, as the difference of total energies with and without a core hole, corrected on a surface for the hole's periodic images. Each functional takes the same structure, which r²SCAN+rVV10 in our DFT code relaxed, mostly from a learned potential's proposal. Each element's binding energies are tied to one measured line, so the functionals' agreement on their size shows little, and it's their changes between members that test them. The runs have a frozen core, and on our test molecules r²SCAN's 2p shifts of Al, Si, P and S were on average 6 to 7% larger than all-electron PySCF's, by up to 0.6 eV, and some metals' were off by as large a share or more. A small shift whose initial- and final-state parts nearly cancel can be off by a larger one. A member with unlike atoms of an element gives the sort that its note names. Unless the quantity names an element, that atom can be of another element from one member to the next, as the one that binds comes first. Outside metals each face has its own zero, its vacuum level, so a change of binding energy between faces includes that of their potentials, and spectra wouldn't show it as it stands. Members can differ in their site and coverage, and their own records have the known errors."], "members": [{"member": "Cl", "note": "2p3/2 of Si in Cl3Si, bonded to 3 Cl, and to 2 O of the surface; its sort is unchecked against measurements", "r²SCAN": 107.69, "HSE06": 107.79, "PBEsol": 107.46}, {"member": "OEt", "note": "2p3/2 of Si in C6H15O3Si, bonded to 3 O, and to 2 O of the surface; its sort is unchecked against measurements", "r²SCAN": 107.16, "HSE06": 107.2, "PBEsol": 106.94}], "agreement": {"margin": 0.1, "all methods": {"on_each_member's_sign": {"agree": 2, "disagree": 0}, "on_each_pair's_order": {"agree": 1, "disagree": 0}}, "HSE06 against r²SCAN": {"on_each_member's_sign": {"agree": 2, "disagree": 0}, "on_each_pair's_order": {"agree": 1, "disagree": 0}, "mean_difference": 0.07, "mean_absolute_difference_as_percent_of_the_mean_size": 0.1, "mean_absolute_difference_in_changes_between_members_as_percent_of_their_mean_size": 11.3}, "PBEsol against r²SCAN": {"on_each_member's_sign": {"agree": 2, "disagree": 0}, "on_each_pair's_order": {"agree": 1, "disagree": 0}, "mean_difference": -0.225, "mean_absolute_difference_as_percent_of_the_mean_size": 0.2, "mean_absolute_difference_in_changes_between_members_as_percent_of_their_mean_size": 1.9}}}, {"quantity": "shift from the substrate's own line, of a surface atom that the species has changed, in eV", "methods_and_checks": ["Plane-wave PAW DFT in VASP 6.6.1, as the difference of total energies with and without a core hole, corrected on a surface for the hole's periodic images. Each functional takes the same structure, which r²SCAN+rVV10 in our DFT code relaxed, mostly from a learned potential's proposal. Each element's binding energies are tied to one measured line, so the functionals' agreement on their size shows little, and it's their changes between members that test them. The runs have a frozen core, and on our test molecules r²SCAN's 2p shifts of Al, Si, P and S were on average 6 to 7% larger than all-electron PySCF's, by up to 0.6 eV, and some metals' were off by as large a share or more. A small shift whose initial- and final-state parts nearly cancel can be off by a larger one. A member with unlike atoms of an element gives the sort that its note names. Unless the quantity names an element, that atom can be of another element from one member to the next, as the one that binds comes first. Outside metals each face has its own zero, its vacuum level, so a change of binding energy between faces includes that of their potentials, and spectra wouldn't show it as it stands. Members can differ in their site and coverage, and their own records have the known errors."], "members": [{"member": "Cl", "note": "4f7/2 of surface Hf bonded to 6 O, and to Cl of the species; its sort is unchecked against measurements", "r²SCAN": 0.25, "HSE06": 0.27, "PBEsol": 0.22}, {"member": "OEt", "note": "4f7/2 of surface Hf bonded to 6 O, and to O of the species; its sort is unchecked against measurements", "r²SCAN": 0.18, "HSE06": 0.2, "PBEsol": 0.17}], "agreement": {"margin": 0.1, "all methods": {"on_each_member's_sign": {"agree": 2, "disagree": 0}, "on_each_pair's_order": {"agree": 0, "disagree": 0, "too_close_to_tell": 1}}, "HSE06 against r²SCAN": {"on_each_member's_sign": {"agree": 2, "disagree": 0}, "on_each_pair's_order": {"agree": 0, "disagree": 0, "too_close_to_tell": 1}, "mean_difference": 0.02, "mean_absolute_difference_as_percent_of_the_mean_size": 9.3, "mean_absolute_difference_in_changes_between_members_as_percent_of_their_mean_size": null}, "PBEsol against r²SCAN": {"on_each_member's_sign": {"agree": 2, "disagree": 0}, "on_each_pair's_order": {"agree": 0, "disagree": 0, "too_close_to_tell": 1}, "mean_difference": -0.02, "mean_absolute_difference_as_percent_of_the_mean_size": 9.3, "mean_absolute_difference_in_changes_between_members_as_percent_of_their_mean_size": null}}}]}